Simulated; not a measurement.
{"formula": "HfW2O8", "space_group": "P-3m1", "property": "large polarons", "method": {"name": "r²SCAN+rVV10, by Fröhlich's model and Feynman's solution of it, from the band masses, the Born charges and the vibrations at Γ, with the response to a field in r²SCAN", "program": "dft", "known_error": "In our tests on six simple semiconductors and halides, the electrons' coupling lay within 20% of the value that follows from measurements in five (listed by Devreese, arXiv:cond-mat/0004497) and was half of it in CuCl (whose measured phonon we took from memory), and holes, edges of d or f bands and compounds of Pb, Bi or Po weren't tested."}, "notes": ["Spin–orbit coupling is left out. Where an edge is made of the levels of Hf or W, other than s levels, it can change that carrier's mass severalfold, and the other values change with the mass.", "Masses are in electron masses, at the polar phonons' energy from each band edge, and α is the Fröhlich coupling. The model leaves out short-range forces, which can trap a carrier whatever its α.", "Here k is in the reciprocal vectors of the cell that is given.", "The remaining notes are on the crystal's structure and ground state.", "In a wide-gap oxide of Ti, V, Nb, Ta, Mo or W, the gap in r²SCAN+rVV10 is typically 0 to 15% below the measured edge of absorption, by our tests.", "With spin–orbit coupling a gap in r²SCAN+rVV10 is usually too narrow, so it needn't be nearer the real one than the gap without."], "caution": "Some of these results are doubtful; see the notes after them.", "values": {"electron_frohlich_coupling": 2.51, "electron_polaron_binding_meV": 173, "electron_polaron_mass_m_e": 1.7, "hole_frohlich_coupling": 4.92, "hole_polaron_binding_meV": 353, "hole_polaron_mass_m_e": null, "mean_longitudinal_polar_phonon_meV": 67}, "structure": {"cell": {"a": 5.896, "c": 5.618}, "sites": [["Hf", "1a", 0, 0, 0], ["W", "2d", "1/3", "2/3", 0.3063], ["O", "2d", "1/3", "2/3", 0.6127], ["O", "6i", 0.1665, 0.8335, 0.2066]], "relaxed_in": "r²SCAN+rVV10", "starting_structure": "a calculated one from the Open Quantum Materials Database"}, "ground_state": {"method": "r²SCAN+rVV10", "program": "dft", "energy_above_hull_meV_per_atom": 77, "magnetic_order": "none"}, "notes_on_the_results": {"notes": ["ε∞ is 3.55 and ε₀ is 9.08, and 1/ε∞ − 1/ε₀, as a mean over directions, is 0.168. The longitudinal polar modes that screen most lie between 28 and 124 meV. One mean stands for them only roughly.", "Electrons, at Γ: the conductivity mass is 0.94, and α uses ⟨√m⟩² = 1.0, over 2 bands. Summed over the polar modes, α is 2.51, and with a mean phonon of 66 meV the length √(ħ/2mω) is 7.5 Å. The polaron is bound by 173 meV, and its mass is 1.7. With the band's anisotropy, the coupling adds to the polaron's mass, to first order, as α = 2.99 would in a round band. The bands' mixing, which is left out, would make the polaron heavier. By direction and band, the masses run from about 0.50 to 4.3 or more, so one mass stands for them only roughly.", "Holes, at a point near k = (0, 0.33, 0.16): the conductivity mass is 4.4, and α uses ⟨√m⟩² = 3.8. Summed over the polar modes, α is 4.92, and with a mean phonon of 67 meV the length √(ħ/2mω) is 3.9 Å. The polaron is bound by 353 meV, and its mass is 21. With the band's anisotropy, the coupling adds to the polaron's mass, to first order, as α = 5.79 would in a round band. By direction and band, the masses run from about 1.8 to 11 or more, so one mass stands for them only roughly. The polaron's mass counts as no value, since at so strong a coupling it rises steeply with any error in α, and the carrier may trap itself. At Γ the valence bands are within 0.05 eV of this edge, which a parabola with that conductivity mass wouldn't be, so the holes' values are rough.", "Each band within 0.12 eV of an edge is calculated out to 0.4 Å⁻¹ from it, and interpolated smoothly between the calculated directions. The conductivity mass is from the carriers' mean squared speed in those bands, by Boltzmann's weights. Their kT is set to two fifths of the phonons' energy, so that a parabolic band's current would be carried at that energy.", "For the coupling and the range of masses, a band is taken as a parabola in each direction, which understates α and the polaron's mass where it flattens further out. Where it doesn't reach the phonons' energy, the parabola is fitted where it comes nearest to that, and is rough. In the coupling, a split-off band counts by its Boltzmann factor at 300 K, or is left out if it's over 0.04 eV away and flat in some direction. A polaron's mass is the conductivity mass times the factor that Feynman's whole solution gives for the ellipsoid that best fits its band.", "The lowest vibration at Γ, at 25 cm⁻¹, is too near zero to tell whether the crystal would distort."]}, "run_times": {"this_property": ["r²SCAN+rVV10 finite-difference Γ-point phonons with their ground state (11 atoms, 4×4×4 k-mesh): 28 s on 16 vCPUs (AMD EPYC).", "r²SCAN DFPT permittivity and Born charges with their ground state (11 atoms, 4×4×4 k-mesh, further k-points of its own for the field's response): 8 s on 16 vCPUs (AMD EPYC).", "r²SCAN+rVV10 single point with band energies, 4 runs (11 atoms, 4×4×4 k-mesh): from 4 s (bands at 1 k-point) to 9 s (bands at 56 k-points) on 4 vCPUs (AMD EPYC), summing to 25 s.", "r²SCAN+rVV10 single point with band energies (11 atoms, 4×4×4 k-mesh, bands at 204 k-points): 6 s on 16 vCPUs (AMD EPYC).", "Together these used 13 vCPU-minutes."]}}